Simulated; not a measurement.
{"formula": "Fe6RhIr", "space_group": "P4/mmm", "property": "magnetic moments under pressure", "method": {"name": "r²SCAN, from cells of slightly less and more volume with the shape and atoms relaxed, at 0 K", "program": "dft", "known_error": "In our tests of r²SCAN on three strongly magnetic metals, the net moment's fall with pressure was within 12% of the measured one in two of them, but three times too small in YFe₂, and in 29 crystals whose d ln m/d ln V was 1 or more, another meta-GGA found no magnetic order in half, and typically differed by a factor of two in the rest."}, "notes": ["The values leave out spin–orbit coupling.", "The remaining notes are on the crystal's structure and ground state.", "r²SCAN puts the magnetic metals Cr, Fe and Co too low in energy beside many of their compounds, so one that has been made can seem unstable, most of all where that element is among its competing phases.", "The magnetic orders were compared without spin–orbit coupling, which is strong on Rh and Ir, and can change which is lowest.", "r²SCAN can give a metal moments that are too large, or that the real one lacks, and can choose the wrong order."], "values": {"log_moment_slope_with_log_volume": 0.37, "hydrostatic_bulk_modulus_GPa": 211}, "structure": {"cell": {"a": 4.154, "c": 5.867}, "sites": [["Fe", "1a", 0, 0, 0], ["Fe", "1d", 0.5, 0.5, 0.5], ["Fe", "4i", 0, 0.5, 0.2507], ["Rh", "1b", 0, 0, 0.5], ["Ir", "1c", 0.5, 0.5, 0]], "relaxed_in": "r²SCAN", "starting_structure": "a calculated one from the Open Quantum Materials Database"}, "ground_state": {"method": "r²SCAN", "program": "dft", "energy_above_hull_meV_per_atom": 13, "magnetic_order": "ferromagnetic"}, "notes_on_the_results": {"notes": ["With 2% less and more volume (steps of 0.02 in ln V), and the shape and atoms relaxed, in the same magnetic order, the pressure changes by +4.42 and −4.03 GPa, which is a bulk modulus of 211 GPa. Each 1% of volume changes a by 0.33% and c by 0.33%.", "The integral of the spin density's size, which is 2.62 μB per atom, changes by −0.75% when squeezed and by +0.73% when stretched, so d ln m/d ln V is 0.37. The net moment changes by −0.089 and +0.083 μB per formula unit."]}, "run_times": {"this_property": ["r²SCAN relaxation in a fixed cell, 5 runs (8 atoms, 864 k-points, spin-polarised): from 12 s (1 step) to 21 s (3 steps) on 16 vCPUs (AMD EPYC), summing to 82 s."]}}